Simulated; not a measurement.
{"formula": "Tl5MnBr8", "space_group": "C2", "property": "electric field gradients and quadrupole couplings", "method": {"name": "r²SCAN+U+rVV10 (U = 1.7 eV on Mn)", "program": "dft", "known_error": "In our tests on 74 crystals, none a known magnet or with a U, 83 quadrupole couplings lay typically 10% from the measured ones, but small ones can be far off, and in four salts with nearly degenerate d orbitals Fe's Mössbauer splittings were mostly 1.6 to 3 times too large."}, "notes": ["The gradients are for atoms at rest. Vzz is the tensor's principal value of largest size. A coupling is the size of eQVzz/h, for the isotope's tabulated quadrupole moment Q (Stone, IAEA, INDC(NDS)-0833, 2021). A site's number counts its element's sites in the structure's order.", "Spin–orbit coupling is left out, which can move the gradients at and beside Tl. In our tests it moved some heavy elements' by next to nothing, and Bi's in Bi₂Se₃ by over half.", "The gradients are those of the magnetic state, whose order, uneven filling of the orbitals or slight distortion can give a site a gradient or an asymmetry that the structure's symmetry forbids. Where it makes a site's atoms differ, the largest is given. An NQR line leaves out the hyperfine field of that order, which would split it.", "The remaining notes are on the crystal's structure and ground state.", "In our tests on five chlorides and bromides, the gap in r²SCAN with a U was up to 1.5 eV too narrow.", "r²SCAN+U+rVV10 can choose the wrong magnetic order, or give one to a crystal that really has none."], "caution": "Some of these results are doubtful; see the notes after them.", "structure": {"cell": {"a": 12.767, "b": 10.305, "c": 13.576, "beta": 91.14}, "sites": [["Tl", "2a", 0, 0, 0], ["Tl", "2b", 0, 0.4687, 0.5], ["Tl", "4c", 0.0693, 0.8001, 0.3132], ["Tl", "4c", 0.0795, 0.3276, 0.8199], ["Tl", "4c", 0.1692, 0.5372, 0.0403], ["Tl", "4c", 0.1791, 0.0642, 0.5574], ["Mn", "4c", 0.2312, 0.2236, 0.2695], ["Br", "4c", 0.0707, 0.1168, 0.3484], ["Br", "4c", 0.1079, 0.6398, 0.8229], ["Br", "4c", 0.1166, 0.002, 0.8371], ["Br", "4c", 0.1345, 0.2053, 0.0748], ["Br", "4c", 0.1408, 0.4538, 0.2847], ["Br", "4c", 0.1487, 0.7341, 0.5684], ["Br", "4c", 0.1527, 0.8429, 0.0911], ["Br", "4c", 0.1901, 0.3606, 0.6286]], "relaxed_in": "r²SCAN+U+rVV10 (U = 1.7 eV on Mn)", "starting_structure": "a calculated one from the Alexandria database"}, "values": {"sites": {"Tl1": {"Vzz_1e21_V_per_m2": -16.4, "asymmetry": 0.71}, "Tl2": {"Vzz_1e21_V_per_m2": -14.3, "asymmetry": 0.05}, "Tl3": {"Vzz_1e21_V_per_m2": -9.25, "asymmetry": 0.85}, "Tl4": {"Vzz_1e21_V_per_m2": -14.2, "asymmetry": 0.53}, "Tl5": {"Vzz_1e21_V_per_m2": -7.86, "asymmetry": 0.66}, "Tl6": {"Vzz_1e21_V_per_m2": 8.41, "asymmetry": 0.38}, "Mn": {"Vzz_1e21_V_per_m2": -3.95, "asymmetry": 0.55, "isotope": "55Mn", "quadrupole_coupling_size_MHz": 31.5, "highest_NQR_line_MHz": 8.98}, "Br1": {"Vzz_1e21_V_per_m2": 13.2, "asymmetry": 0.17, "Vzz_axis": "towards a neighbouring Mn", "isotope": "79Br", "quadrupole_coupling_size_MHz": 98.8, "highest_NQR_line_MHz": 49.7}, "Br2": {"Vzz_1e21_V_per_m2": 15.1, "asymmetry": 0.52, "Vzz_axis": "towards a neighbouring Mn", "isotope": "79Br", "quadrupole_coupling_size_MHz": 113, "highest_NQR_line_MHz": 58.8}, "Br3": {"Vzz_1e21_V_per_m2": 34.8, "asymmetry": 0.18, "Vzz_axis": "towards a neighbouring Tl", "isotope": "79Br", "quadrupole_coupling_size_MHz": 260, "highest_NQR_line_MHz": 130}, "Br4": {"Vzz_1e21_V_per_m2": 19.7, "asymmetry": 0.2, "Vzz_axis": "towards a neighbouring Tl", "isotope": "79Br", "quadrupole_coupling_size_MHz": 147, "highest_NQR_line_MHz": 73.9}, "Br5": {"Vzz_1e21_V_per_m2": 10.9, "asymmetry": 0.29, "Vzz_axis": "towards a neighbouring Mn", "isotope": "79Br", "quadrupole_coupling_size_MHz": 81.5, "highest_NQR_line_MHz": 41.4}, "Br6": {"Vzz_1e21_V_per_m2": 11.6, "asymmetry": 0.97, "Vzz_axis": "at 12° to its shortest bond (to Mn)", "isotope": "79Br", "quadrupole_coupling_size_MHz": 86.4, "highest_NQR_line_MHz": 49.5}, "Br7": {"Vzz_1e21_V_per_m2": 25.7, "asymmetry": 0.14, "Vzz_axis": "towards a neighbouring Tl", "isotope": "79Br", "quadrupole_coupling_size_MHz": 192, "highest_NQR_line_MHz": 96.3}, "Br8": {"Vzz_1e21_V_per_m2": -5.06, "asymmetry": 0.49, "Vzz_axis": "towards a neighbouring Tl", "isotope": "79Br", "quadrupole_coupling_size_MHz": 37.7, "highest_NQR_line_MHz": 19.6}}}, "ground_state": {"method": "r²SCAN+U+rVV10", "program": "dft", "energy_above_hull_meV_per_atom": 49, "magnetic_order": "antiferromagnetic", "kind_of_order_is_decided_in_this_method": false}, "notes_on_the_results": {"notes": ["By Löwdin's projections, Br3's p orbital along the axis of Vzz holds 1.57 electrons, and the two across it 1.85 each on average; Br4's p orbital along the axis of Vzz holds 1.70 electrons, and the two across it 1.85 each on average; Br7's p orbital along the axis of Vzz holds 1.62 electrons, and the two across it 1.84 each on average. These counts move charge from anions to cations, so they compare only between sites with like neighbours, and to about 0.03 electron. In our tests such counts followed large changes of a gradient, but not always those of about 10%.", "We haven't compared a gradient at Tl1, Tl2, Tl3, Tl4, Tl5 and Tl6 with measurement, so the known error doesn't cover it.", "Where the asymmetry is near 1, Vzz's sign and axis say little.", "The remaining notes are on the crystal's structure and ground state.", "The crystal's relaxation began in space group I-4 with 14 atoms in the primitive cell, and didn't keep that symmetry.", "The magnetic order is undecided, since the lowest states are too close to rank with confidence."]}, "run_times": {"this_property": ["r²SCAN+U+rVV10 single point with electric field gradients (56 atoms, 64 k-points, spin-polarised): 8.8 min on 32 vCPUs (Intel Xeon).", "r²SCAN+U+rVV10 single point (56 atoms, 64 k-points, spin-polarised): 11 min on 32 vCPUs (Intel Xeon).", "Together these used 11 vCPU-hours."]}}